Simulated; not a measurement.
{"formula": "Cs2V5O13", "space_group": "I4mm", "property": "surface energy and band edges", "of": {"face": "(1 1 4)", "terminations": ["O, with half a plane of O at 0.14 Å, V at 1.41 Å, 2 Cs (out of Cs2O2) at 1.62 Å, V at 1.77 Å, 2 O at 1.85 Å, 2 O at 2.05 Å, O at 2.59 Å, 2 O at 2.73 Å, 2 V at 2.93 Å and 2 O at 3.43 Å beneath it as cut", "O, with 2 O (out of Cs2O2) at 1.48 Å, V at 1.60 Å, O at 2.12 Å, 2 O at 2.25 Å, O at 2.59 Å, 2 V at 2.76 Å, half a plane of O at 2.96 Å and 2 O at 3.63 Å beneath it as cut"]}, "method": {"name": "r²SCAN+U (U = 1 eV on V) on a slab", "program": "dft"}, "notes": ["The cut isn't flat, but goes round some atoms.", "The cut breaks 17.4 Cs–O (3.15 to 3.62 Å) and 1.4 V–O (1.94 Å) bonds per nm², for the two new faces together.", "The slab's two sides differ, so its energy and stress are their means, and any pair of numbers is in the order of the terminations.", "With a U, the d or f electrons at a face may have several states, and no other was sought.", "The slab is bare and stoichiometric. A learned potential (PET-OMat) chose its cut.", "The remaining notes are on the crystal's structure and ground state.", "r²SCAN+U can choose the wrong magnetic order, or give one to a crystal that really has none.", "A U can give moments to a compound with one d electron that really has none, as it does the metal SrVO₃, and VO₂, whose ions really pair."], "caution": "Some of these results are doubtful; see the notes after them.", "values": {"mean_surface_energy_J_per_m2": null, "ionisation_energy_eV": null, "electron_affinity_eV": null}, "structure": {"cell": {"a": 7.812, "c": 11.732}, "sites": [["Cs", "4b", 0, 0.5, 0], ["V", "2a", 0, 0, 0.1046], ["V", "8c", 0.2228, 0.2228, 0.7512], ["O", "2a", 0, 0, 0.9687], ["O", "8c", 0.17, 0.17, 0.1477], ["O", "8c", 0.2147, 0.2147, 0.3745], ["O", "8d", 0.2666, 0, 0.7333]], "relaxed_in": "r²SCAN+U (U = 1 eV on V)", "starting_structure": "a calculated one from the Materials Project", "slab": {"atoms": 120, "thickness_A": 15.5, "surface_cell": {"a": 11.05, "b": 13.67, "gamma": 66.2}}}, "ground_state": {"method": "r²SCAN+U", "program": "dft", "energy_above_hull_meV_per_atom": 0, "magnetic_order": "antiferromagnetic"}, "notes_on_the_results": {"notes": ["Those differ slightly, which adds to the error of any difference between the runs, and can by itself fail a check.", "As cut, the slab seems to have an electric field inside, from a polar cut or from charge that passes between its sides, and it wasn't relaxed. Another termination of this face needn't have one. Such a field tilts a slab's levels, and makes its energy depend on its thickness. So its figures are unreliable, and none is given as a value."], "on_the_method": {"known_error": "None applies, since it gives no value."}}, "run_times": {"this_property": ["The learned potential PET-OMat, first guess at the structure, which DFT may not use (40 atoms): 9 s on 4 vCPUs (Intel Xeon).", "The learned potential PET-OMat, screening and relaxations of candidate slabs, 6 runs: from 2.3 min (at most 96 atoms, 1 face) to 14 min (at most 200 atoms, 7 faces) on 16 vCPUs, summing to 36 min.", "r²SCAN+U single point, with its SCF unconverged, 3 runs (120 atoms, spin-polarised, cell with vacuum): from 21 min (4 k-points) to 4.4 h (25 k-points) on 32 vCPUs (Intel Xeon), summing to 7.6 h.", "r²SCAN+U single point (120 atoms, 4 k-points, spin-polarised, cell with vacuum): 74 min on 32 vCPUs (Intel Xeon).", "r²SCAN+U single point, 16 runs (spin-polarised): from 20 s (40 atoms, 18 k-points) to 16 min (120 atoms, 6 k-points, cell with vacuum) on 16 vCPUs, summing to 70 min.", "r²SCAN+U single point, 2 runs (120 atoms, 25 k-points, spin-polarised, cell with vacuum): 29 to 44 min each on 32 vCPUs (Intel Xeon).", "r²SCAN+U single point (40 atoms, 3×3×3 k-mesh, spin-polarised): 31 s on 4 vCPUs (AMD EPYC 9R45).", "r²SCAN+U single point, out of memory (120 atoms, 25 k-points, spin-polarised, cell with vacuum): 25 s on 32 vCPUs (Intel Xeon).", "r²SCAN+U relaxation in a fixed cell, 6 runs (spin-polarised): from 1.9 min (40 atoms, 24 k-points, 6 steps) to 13 min (120 atoms, 6 k-points, cell with vacuum, 10 steps) on 16 vCPUs (Intel Xeon), summing to 38 min.", "r²SCAN+U relaxation in a fixed cell (40 atoms, 3×3×3 k-mesh, spin-polarised, 6 steps): 7 s on one H100 GPU.", "r²SCAN+U single point with band energies, 3 runs (spin-polarised): from 28 s (40 atoms, 16 k-points, bands at 1 k-point) to 6.3 min (120 atoms, 12 k-points, bands at 17 k-points, cell with vacuum) on 16 vCPUs, summing to 8.8 min.", "HSE06 single point with band energies (40 atoms, 16 k-points, bands at 3 k-points, spin-polarised): 2.9 min on 32 vCPUs (Intel Xeon).", "HSE06 single point (40 atoms, 4 k-points, spin-polarised, cell with vacuum): 34 min on 16 vCPUs (Intel Xeon).", "HSE06 single point, unfinished (80 atoms, 4 k-points, spin-polarised, cell with vacuum): 15 h on 32 vCPUs (Intel Xeon).", "Together these used 853 vCPU-hours and 7 s of an H100.", "These runs were for 6 cuts of its faces together."]}}